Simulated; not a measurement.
{"formula": "CaAlSiH", "space_group": "P3m1", "property": "electronic permittivity and Born charges", "method": {"name": "HSE06 perturbation theory, with the ions held, on the structure from r²SCAN", "program": "dft", "known_error": "In our tests of HSE06 on 19 crystals without moments, the electronic permittivity was typically 2% from the measured one, and at worst 35% too low."}, "notes": ["The indices and the reflectance, at normal incidence, hold well below the gap and above the vibrations, and the polarisability is by Clausius and Mossotti's relation. A single permittivity is a mean over directions, and the single index and the reflectance follow from the mean electronic permittivity. The principal indices are listed lowest first, and the birefringence is their spread.", "Tensors have x along a and y in the plane of a and b, and a Born tensor is that of the atom at its site's listed position, with a row for each direction of the field.", "The structure's stability wasn't tested in HSE06."], "caution": "Some of these results are doubtful; see the notes after them.", "structure": {"cell": {"a": 4.126, "c": 4.732}, "sites": [["Ca", "1a", 0, 0, 0], ["Al", "1b", "1/3", "2/3", 0.4578], ["Si", "1c", "2/3", "1/3", 0.5671], ["H", "1b", "1/3", "2/3", 0.0916]], "relaxed_in": "r²SCAN", "starting_structure": "a calculated one from the Materials Project"}, "values": {"electronic_permittivity": 11.5, "refractive_index": 3.39, "principal_refractive_indices": [3.197, 3.487, 3.487], "birefringence": 0.29, "reflectance_below_the_gap": 0.297, "electronic_polarisability_Å3_per_formula_unit": 13.0, "electronic_permittivity_tensor": [[12.2, 0, 0], [0, 12.2, 0], [0, 0, 10.2]], "born_charges_e": [{"site": "Ca", "mean": 2.42, "tensor": [[2.28, 0, 0], [0, 2.28, 0], [0, 0, 2.69]]}, {"site": "Al", "mean": 1.77, "tensor": [[2.03, 0, 0], [0, 2.03, 0], [0, 0, 1.25]]}, {"site": "Si", "mean": -2.7, "tensor": [[-2.94, 0, 0], [0, -2.94, 0], [0, 0, -2.23]]}, {"site": "H", "mean": -1.48, "tensor": [[-1.37, 0, 0], [0, -1.37, 0], [0, 0, -1.71]]}]}, "ground_state": {"method": "r²SCAN", "program": "dft", "energy_above_hull_meV_per_atom": 5, "magnetic_order": "none"}, "notes_on_the_results": {"notes": ["Where the gap without exact exchange is narrow or closed, as it is here, HSE06's electronic permittivity can be far off.", "The remaining notes are on the crystal's structure and ground state.", "At its size, the gap in r²SCAN is typically 20 to 40% too narrow, by our tests, and can be under half the real one."]}, "run_times": {"this_property": ["HSE06 single point (4 atoms, 135 k-points): 8 s on 16 vCPUs (AMD EPYC).", "HSE06 DFPT permittivity and Born charges with their ground state (4 atoms, 135 k-points, 240-point k-mesh for the field's response in a reduced basis, 2,640-point k-mesh for the sum of the electric susceptibility, 3×3×3 k-mesh for the exact exchange in that response): 4.5 min on 16 vCPUs (AMD EPYC).", "Together these used 74 vCPU-minutes."]}}